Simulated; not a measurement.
{"formula": "C14H16O2", "space_group": "P2_1", "property": "electric field gradients and quadrupole couplings", "method": {"name": "r²SCAN+rVV10", "program": "dft", "known_error": "In our tests on 74 crystals, 83 quadrupole couplings of various elements lay typically 10% from the measured ones, and within 25% four times in five, though small ones can be far off."}, "notes": ["The gradients are for atoms at rest. Vzz is the tensor's principal value of largest size. A coupling is the size of eQVzz/h, for the isotope's tabulated quadrupole moment Q (Stone, IAEA, INDC(NDS)-0833, 2021). A site's number counts its element's sites in the structure's order.", "Our tests had no ²H. Where water or a CH₃, NH₃ or NH₄ group turns, a measured coupling is an average, and can be far smaller.", "The remaining notes are on the crystal's structure and ground state.", "In a crystal of molecules, the gap in r²SCAN+rVV10 was typically 35 to 45% narrower than by G₀W₀ in our tests."], "structure": {"cell": {"a": 7.088, "b": 6.488, "c": 11.249, "beta": 90.73}, "sites": [["C", "2a", 0.0578, 0, 0.1824], ["C", "2a", 0.1457, 0.5166, 0.8608], ["C", "2a", 0.1533, 0.5194, 0.9962], ["C", "2a", 0.1669, 0.3133, 0.4856], ["C", "2a", 0.1953, 0.4405, 0.3879], ["C", "2a", 0.2142, 0.231, 0.7037], ["C", "2a", 0.2335, 0.3711, 0.5979], ["C", "2a", 0.2481, 0.7098, 0.8107], ["C", "2a", 0.2775, 0.3364, 0.8184], ["C", "2a", 0.2886, 0.6282, 0.4016], ["C", "2a", 0.3279, 0.5591, 0.6112], ["C", "2a", 0.344, 0.5386, 0.0564], ["C", "2a", 0.3532, 0.6877, 0.5137], ["C", "2a", 0.4022, 0.6168, 0.7329], ["H", "2a", 0.0668, 0.0118, 0.2791], ["H", "2a", 0.0706, 0.1725, 0.7109], ["H", "2a", 0.0939, 0.167, 0.4751], ["H", "2a", 0.12, 0.8541, 0.1556], ["H", "2a", 0.1415, 0.1235, 0.1437], ["H", "2a", 0.1444, 0.3938, 0.3006], ["H", "2a", 0.1496, 0.8067, 0.7611], ["H", "2a", 0.2994, 0.2215, 0.8882], ["H", "2a", 0.3051, 0.0962, 0.6908], ["H", "2a", 0.3101, 0.8042, 0.8813], ["H", "2a", 0.3135, 0.727, 0.3256], ["H", "2a", 0.3476, 0.4407, 0.1352], ["H", "2a", 0.3612, 0.6974, 0.0874], ["H", "2a", 0.4267, 0.8333, 0.525], ["H", "2a", 0.4605, 0.503, -0.0025], ["H", "2a", 0.4723, 0.2134, 0.2744], ["O", "2a", 0.0113, 0.5069, 0.0557], ["O", "2a", 0.4555, 0.434, 0.7968]], "relaxed_in": "r²SCAN+rVV10", "starting_structure": "a measured one from the Crystallography Open Database"}, "values": {"sites": {"C1": {"Vzz_1e21_V_per_m2": 0.82, "asymmetry": 0.14}, "C2": {"Vzz_1e21_V_per_m2": 0.71, "asymmetry": 0.43}, "C3": {"Vzz_1e21_V_per_m2": 5.41, "asymmetry": 0.11}, "C4": {"Vzz_1e21_V_per_m2": 2.78, "asymmetry": 0.14}, "C5": {"Vzz_1e21_V_per_m2": 2.84, "asymmetry": 0.18}, "C6": {"Vzz_1e21_V_per_m2": -0.66, "asymmetry": 0.74}, "C7": {"Vzz_1e21_V_per_m2": 2.71, "asymmetry": 0.31}, "C8": {"Vzz_1e21_V_per_m2": 1.21, "asymmetry": 0.64}, "C9": {"Vzz_1e21_V_per_m2": 3.54, "asymmetry": 0.37}, "C10": {"Vzz_1e21_V_per_m2": 2.97, "asymmetry": 0.05}, "C11": {"Vzz_1e21_V_per_m2": 2.58, "asymmetry": 0.34}, "C12": {"Vzz_1e21_V_per_m2": 0.66, "asymmetry": 0.59}, "C13": {"Vzz_1e21_V_per_m2": 2.94, "asymmetry": 0.1}, "C14": {"Vzz_1e21_V_per_m2": 3.63, "asymmetry": 0.17}, "H1": {"Vzz_1e21_V_per_m2": 2.81, "asymmetry": 0.02, "isotope": "2H", "quadrupole_coupling_size_MHz": 0.194, "highest_NQR_line_MHz": 0.146}, "H2": {"Vzz_1e21_V_per_m2": 2.77, "asymmetry": 0.01, "isotope": "2H", "quadrupole_coupling_size_MHz": 0.191, "highest_NQR_line_MHz": 0.144}, "H3": {"Vzz_1e21_V_per_m2": 2.83, "asymmetry": 0.07, "isotope": "2H", "quadrupole_coupling_size_MHz": 0.195, "highest_NQR_line_MHz": 0.15}, "H4": {"Vzz_1e21_V_per_m2": 2.86, "asymmetry": 0.02, "isotope": "2H", "quadrupole_coupling_size_MHz": 0.197, "highest_NQR_line_MHz": 0.149}, "H5": {"Vzz_1e21_V_per_m2": 2.84, "asymmetry": 0.03, "isotope": "2H", "quadrupole_coupling_size_MHz": 0.196, "highest_NQR_line_MHz": 0.149}, "H6": {"Vzz_1e21_V_per_m2": 2.86, "asymmetry": 0.05, "isotope": "2H", "quadrupole_coupling_size_MHz": 0.198, "highest_NQR_line_MHz": 0.151}, "H7": {"Vzz_1e21_V_per_m2": 2.82, "asymmetry": 0.03, "isotope": "2H", "quadrupole_coupling_size_MHz": 0.195, "highest_NQR_line_MHz": 0.147}, "H8": {"Vzz_1e21_V_per_m2": 2.67, "asymmetry": 0.02, "isotope": "2H", "quadrupole_coupling_size_MHz": 0.184, "highest_NQR_line_MHz": 0.139}, "H9": {"Vzz_1e21_V_per_m2": 2.71, "asymmetry": 0.03, "isotope": "2H", "quadrupole_coupling_size_MHz": 0.188, "highest_NQR_line_MHz": 0.142}, "H10": {"Vzz_1e21_V_per_m2": 2.78, "asymmetry": 0.04, "isotope": "2H", "quadrupole_coupling_size_MHz": 0.192, "highest_NQR_line_MHz": 0.146}, "H11": {"Vzz_1e21_V_per_m2": 2.82, "asymmetry": 0.06, "isotope": "2H", "quadrupole_coupling_size_MHz": 0.195, "highest_NQR_line_MHz": 0.149}, "H12": {"Vzz_1e21_V_per_m2": 2.84, "asymmetry": 0.03, "isotope": "2H", "quadrupole_coupling_size_MHz": 0.196, "highest_NQR_line_MHz": 0.149}, "H13": {"Vzz_1e21_V_per_m2": 2.7, "asymmetry": 0.02, "isotope": "2H", "quadrupole_coupling_size_MHz": 0.187, "highest_NQR_line_MHz": 0.141}, "H14": {"Vzz_1e21_V_per_m2": 2.83, "asymmetry": 0.07, "isotope": "2H", "quadrupole_coupling_size_MHz": 0.196, "highest_NQR_line_MHz": 0.15}, "H15": {"Vzz_1e21_V_per_m2": 2.74, "asymmetry": 0.03, "isotope": "2H", "quadrupole_coupling_size_MHz": 0.19, "highest_NQR_line_MHz": 0.143}, "H16": {"Vzz_1e21_V_per_m2": 2.69, "asymmetry": 0.05, "isotope": "2H", "quadrupole_coupling_size_MHz": 0.186, "highest_NQR_line_MHz": 0.142}, "O1": {"Vzz_1e21_V_per_m2": -17.7, "asymmetry": 0.32, "Vzz_axis": "at 89° to its shortest bond (to C)", "isotope": "17O", "quadrupole_coupling_size_MHz": 10.9, "highest_NQR_line_MHz": 3.22}, "O2": {"Vzz_1e21_V_per_m2": -18.9, "asymmetry": 0.78, "Vzz_axis": "at 89° to its shortest bond (to C)", "isotope": "17O", "quadrupole_coupling_size_MHz": 11.7, "highest_NQR_line_MHz": 3.22}}}, "ground_state": {"method": "r²SCAN+rVV10", "program": "dft", "energy_above_hull_meV_per_atom": 150, "magnetic_order": "none"}, "notes_on_the_results": {"notes": ["By Löwdin's projections, O1's p orbital along the axis of Vzz holds 1.85 electrons, and the two across it 1.44 each on average; O2's p orbital along the axis of Vzz holds 1.88 electrons, and the two across it 1.42 each on average. These counts move charge from anions to cations, so they compare only between sites with like neighbours, and to about 0.03 electron. In our tests such counts followed large changes of a gradient, but not always those of about 10%.", "The remaining notes are on the crystal's structure and ground state.", "Its volume ends 8% smaller than in the measured structure from which it began. The calculation leaves out thermal and zero-point expansion."]}, "run_times": {"this_property": ["r²SCAN+rVV10 single point with electric field gradients (64 atoms, 72 k-points): 13 s on 16 vCPUs (AMD EPYC).", "r²SCAN+rVV10 single point (64 atoms, 72 k-points): 61 s on 16 vCPUs (Intel Xeon).", "Together these used 20 vCPU-minutes."]}}